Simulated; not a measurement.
{"formula": "W5B21", "space_group": "P6_3/m", "property": "the elastic constants, and the bulk, shear and Young's moduli", "method": {"name": "small strains, starting from the crystal as relaxed in PBE", "program": "our DFT code", "run_in": "PBE", "as_run": ["Our DFT code strained the relaxed crystal, in PBE."], "by_quantity": ["elastic constant C₁₁, elastic constant C₁₂, elastic constant C₁₃, elastic constant C₃₃, elastic constant C₄₄, elastic constant C₆₆: PBE; in the model cell's axes, which needn't be the real crystal's"], "in_general": "The cell is strained slightly along each independent direction, its atoms are relaxed, and the elastic constants are read from the stresses, in the ground state's own method and magnetic order. The moduli are Hill's means for a dense polycrystal at 0 K. They say how a perfect crystal gives at first, and nothing of when it yields or breaks. Our DFT code, VASP or ABINIT gives the forces and stresses, and our own scripts fit the constants to them. Outside our DFT code they also relax the atoms, and they correct VASP's stress for its cutoff.", "caveats": ["The compound usually called WB₄ is really about WB₄.₂, with triangles of B in place of a third of the W on one site, at random. This is an ordered model of it. Stoichiometric WB₄, made under high pressure, is calculated apart."]}, "notes": ["Our DFT code strained the relaxed crystal, in PBE."], "values": {"bulk_modulus_in_GPa": 283, "shear_modulus_in_GPa": 242, "Young's_modulus_in_GPa": 566}, "structure": {"cell": {"a": 8.998, "c": 6.364}, "sites": [["W", "2a", 0, 0, 0.25], ["W", "2c", "1/3", "2/3", 0.25], ["W", "6h", -0.0016, 0.3352, 0.25], ["B", "6h", 0.548, 0.3365, 0.25], ["B", "12i", 0.1107, 0.2226, 0.0017], ["B", "12i", 0.1109, 0.554, -0.0053], ["B", "12i", 0.2197, 0.4439, -0.0042]], "relaxed_in": "PBE", "starting_structure": "a guess, made by ordering the partly filled sites of the structure that Lech et al. measured in 2015"}, "notes_on_the_results": {"notes": ["Elastic constants in GPa (atoms relaxed under strains of about 2%, x along a and y in the plane of a and b): C₁₁ = 610, C₁₂ = 110, C₁₃ = 145, C₃₃ = 530, C₄₄ = 259.", "A polycrystal, by Hill's mean: bulk modulus 283 GPa, shear modulus 242 GPa, Young's modulus 566 GPa, Poisson's ratio 0.17."]}, "run_times": {"this_calculation": ["Our DFT code, PBE relaxation in a fixed cell for the elastic constants, 4 runs (52 atoms, 704 k-points): from 85 s (5 steps) to 20 min (6 steps) on 16 vCPUs, summing to 34 min."]}}